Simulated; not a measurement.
{"formula": "FeC6O4Cl2·3H2O", "space_group": "C2/c", "property": "electronic permittivity and Born charges", "method": {"name": "HSE06 perturbation theory, with the ions held, on the structure from r²SCAN+U+rVV10 (U = 2.5 eV on Fe), in its magnetic order", "program": "dft", "known_error": "In our tests of HSE06 on 15 magnetic insulators, beside four in which it gave no value or didn't finish, the electronic permittivity was typically 6% from the measured one, and no crystal's mean error was much over 10%, except in two compounds of Eu, whose values were 20 and 51% too high, but no tested crystal was molecular or hydrogen-bonded or was made of layers or chains."}, "notes": ["The indices and the reflectance, at normal incidence, hold well below the gap and above the vibrations, and the polarisability is by Clausius and Mossotti's relation. A single permittivity is a mean over directions, and the single index and the reflectance follow from the mean electronic permittivity. The principal indices are listed lowest first, and the birefringence is their spread.", "Tensors have x along a and y in the plane of a and b, and a Born tensor is that of the atom at its site's listed position, with a row for each direction of the field. An element's sites are numbered in the structure's order.", "The structure's stability wasn't tested in HSE06.", "The remaining notes are on the crystal's structure and ground state.", "In our tests on oxides, the gap in r²SCAN with a U missed measured ones by 0.5 eV on average, and was about as often too wide as too narrow.", "r²SCAN+U+rVV10 can choose the wrong magnetic order, or give one to a crystal that really has none."], "caution": "Some of these results are doubtful; see the notes after them.", "structure": {"cell": {"a": 4.81, "b": 14.031, "c": 13.687, "beta": 93.44}, "sites": [["Fe", "4e", 0, 0.1142, 0.25], ["H", "8f", 0.1235, 0.1972, 0.7911], ["H", "8f", 0.1082, 0.4823, 0.8459], ["H", "8f", 0.183, 0.0608, 0.6974], ["C", "8f", 0.0337, 0.3212, 0.4826], ["C", "8f", 0.0581, 0.2459, 0.4167], ["C", "8f", 0.2046, 0.3251, 0.5683], ["O", "4e", 0, 0.8436, 0.25], ["O", "8f", 0.1064, 0.2298, 0.1565], ["O", "8f", 0.1797, 0.3831, 0.6378], ["O", "8f", 0.2138, 0.0064, 0.1818], ["Cl", "8f", 0.2271, 0.4042, 0.0395]], "relaxed_in": "r²SCAN+U+rVV10 (U = 2.5 eV on Fe)", "starting_structure": "a measured one from the Crystallography Open Database"}, "values": {"electronic_permittivity": 3.83, "refractive_index": 1.96, "principal_refractive_indices": [1.64, 1.762, 2.386], "birefringence": 0.746, "reflectance_below_the_gap": 0.105, "electronic_polarisability_Å3_per_formula_unit": 26.7, "electronic_permittivity_tensor": [[2.98, 0, 0.89], [0, 3.1, 0], [0.89, 0, 5.4]], "born_charges_e": [{"site": "Fe", "mean": 2.62, "tensor": [[1.92, 0, 0.59], [0, 2.05, 0], [0.3, 0, 3.89]]}, {"site": "H1", "mean": 0.68, "tensor": [[0.81, 0.35, 0.4], [0.24, 0.35, 0.27], [0.51, 0.39, 0.86]]}, {"site": "H2", "mean": 0.52, "tensor": [[0.58, 0.22, -0.13], [0.19, 0.59, 0.1], [-0.42, -0.23, 0.41]]}, {"site": "H3", "mean": 0.7, "tensor": [[0.46, -0.32, 0.03], [-0.36, 0.96, 0.23], [0.04, 0.15, 0.67]]}, {"site": "C1", "mean": -0.64, "tensor": [[0.08, -0.83, -0.43], [-0.73, 0.08, -0.48], [-0.54, -1.14, -2.07]]}, {"site": "C2", "mean": 1.4, "tensor": [[0.84, 0.33, 0.76], [0.26, 0.62, 0.47], [1.16, 0.91, 2.74]]}, {"site": "C3", "mean": 1.34, "tensor": [[0.55, 0.51, 0.69], [0.07, 0.53, 0.43], [0.42, 1.78, 2.95]]}, {"site": "O1", "mean": -1.3, "tensor": [[-1.28, 0, -0.37], [0, -1.15, 0], [-0.32, 0, -1.47]]}, {"site": "O2", "mean": -1.37, "tensor": [[-1.3, -0.26, -0.76], [0.02, -0.51, 0.02], [-1.41, -0.31, -2.3]]}, {"site": "O3", "mean": -1.66, "tensor": [[-0.85, -0.15, -0.68], [0.28, -1.11, -0.22], [0, -1.62, -3.03]]}, {"site": "O4", "mean": -1.28, "tensor": [[-0.96, -0.16, 0.04], [-0.08, -1.53, -0.2], [0.36, -0.07, -1.37]]}, {"site": "Cl", "mean": -0.34, "tensor": [[-0.54, -0.29, -0.01], [-0.33, -0.43, -0.12], [-0.11, -0.1, -0.07]]}]}, "ground_state": {"method": "r²SCAN+U+rVV10", "program": "dft", "energy_above_hull_meV_per_atom": 200, "magnetic_order": "ferromagnetic", "kind_of_order_is_decided_in_this_method": false}, "notes_on_the_results": {"notes": ["Where the gap without exact exchange is narrow or closed, as it is here, HSE06's electronic permittivity can be far off.", "The remaining notes are on the crystal's structure and ground state.", "Its volume ends 6% smaller than in the measured structure from which it began. The calculation leaves out thermal and zero-point expansion.", "The magnetic order is undecided, since the lowest states are too close to rank with confidence."]}, "run_times": {"this_property": ["HSE06 single point (44 atoms, 24 k-points, spin-polarised): 19 min on 16 vCPUs (Intel Xeon).", "HSE06 DFPT permittivity and Born charges with their ground state (44 atoms, 24 k-points, further k-points of its own for the field's response, spin-polarised): 55 min on 32 vCPUs (Intel Xeon).", "Together these used 34 vCPU-hours."]}}